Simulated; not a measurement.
{"formula": "RaSi6N8", "space_group": "Imm2", "property": "relaxed structure and formation energy", "method": {"name": "r²SCAN", "program": "dft", "known_error": "On compounds other than oxides and halides in our tests, it missed measured formation enthalpies by 0.06 eV per atom and volumes by 1.6% on average."}, "notes": ["A learned potential took the relaxation's first steps, and DFT finished it. No distortion of lower symmetry was looked for, except any that an order of spins or orbitals brings, so the crystal may be unstable against one.", "The values with spin–orbit coupling rest on a further run, with no atom moved. All the others leave it out.", "The hull is built from a list of measured and predicted phases of these elements, in the same method. Most of those were relaxed by a learned potential and then loosely by DFT, which in a few left the potential's cell as it was.", "A label such as Si1 counts that element's sites, in the structure's order.", "The formation energy is relative to bcc Ra, diamond Si and N₂ molecules.", "Our list of phases has no other structure of this formula, so none was compared.", "Nearly all the compounds of Ra from which the hull is built are copies of like elements' compounds, so a missing competing phase is likelier than usual.", "Radium has no stable isotope, so this crystal is radioactive.", "The gap in r²SCAN is typically 20 to 30% too narrow, by our tests."], "values": {"formation_energy_eV_per_atom": -1.298, "energy_above_hull_meV_per_atom": 0, "cohesive_energy_eV_per_atom": 5.82, "band_gap_eV": 3.83, "gap_is_direct": false, "least_direct_gap_eV": 4.2, "density_g_per_cm3": 4.62, "volume_Å3_per_atom": 12.14, "magnetic_order": "none", "formation_energy_with_spin_orbit_eV_per_atom": -1.298, "band_gap_with_spin_orbit_eV": 3.83, "least_direct_gap_with_spin_orbit_eV": 4.17, "dimensions_of_bonding": 3, "is_polar": true, "nearest_neighbours_Å": {"Si–N": 1.66, "Ra–N": 2.84}, "neighbours": {"Ra": "10 N at 2.84 to 3.27 Å [4 more N at 3.58 Å]", "Si1": "3 N at 1.75 Å and 1 Si at 2.43 Å [SiN₃, with angles of 107 and 109°]", "Si2": "4 N at 1.66 to 1.77 Å [SiN₄ tetrahedron, angles 104 to 113°]", "N1": "2 Si at 1.66 Å (131° apart) and 2 Ra at 2.84 and 3.15 Å", "N2": "3 Si (1 at 1.75 and 2 at 1.77 Å) and 1 Ra at 3.06 Å", "N3": "3 Si (2 at 1.75 and 1 at 1.76 Å) and 1 Ra at 3.27 Å"}, "shortest_distances_of_other_pairs_Å": {"Ra–Si": 3.56}, "lowest_mixture_of_other_formulas": [{"formula": "RaSi7N10", "space_group": "Pc", "share_of_atoms": 0.96, "formation_energy_eV_per_atom": -1.335, "structure_is_by_analogy": true}, {"formula": "RaSi2", "space_group": "Pnma", "share_of_atoms": 0.04, "formation_energy_eV_per_atom": -0.373, "structure_is_by_analogy": true}], "energy_above_that_mixture_meV_per_atom": -1}, "structure": {"cell": {"a": 7.979, "b": 9.4, "c": 4.855}, "sites": [["Ra", "2a", 0, 0, 0], ["Si", "4d", 0, 0.3706, 0.515], ["Si", "8e", 0.1998, 0.3389, 1.0114], ["N", "4c", 0.2194, 0, 0.4601], ["N", "4d", 0, 0.3179, 0.8597], ["N", "8e", 0.1782, 0.296, 0.3614]], "relaxed_in": "r²SCAN", "before_relaxation": {"source": "a guess, made by putting other elements into another crystal's structure, with its cell estimated from like compounds, by learned potentials and a fit to DFT's volumes", "space_group": "Imm2", "cell": {"a": 8.021, "b": 9.468, "c": 4.871}, "sites": [["Ra", "2a", 0, 0, 0], ["Si", "4d", 0, 0.3689, 0.4988], ["Si", "8e", 0.1988, 0.3386, 0.9963], ["N", "4c", 0.2238, 0, 0.448], ["N", "4d", 0, 0.3173, 0.8428], ["N", "8e", 0.1766, 0.2936, 0.3443]]}}, "notes_on_the_results": {"notes": ["Through its 10 N, Ra shares edges with 2 Ra and 8 Si, and corners with 10 Si. Through its 3 N, Si1 shares corners with 3 Ra and 6 Si (Si–N–Si 112 to 124°). Through its 4 N, Si2 shares edges with 2 Ra, and corners with 1 Ra and 7 Si (Si–N–Si 112 to 131°).", "The relaxed crystal is itself among the listed phases, one built by analogy with a form of BaSi₆N₈.", "No moments survive from a start with parallel spins.", "The band gap is indirect, from the zone-boundary point k = (0.5, 0, 0.5) to a point near k = (0, 1, 0.17). The least direct gap lies at the zone-boundary point k = (0.5, 0, 0.5). Here k is in the reciprocal axes of the conventional cell."]}, "run_times": {"relaxation_and_ground_state": ["The learned potential PET-MAD, first guess at the structure, which DFT may not use (15 atoms): 10 s on 4 vCPUs (Intel Xeon).", "r²SCAN single point, 3 runs (15 atoms): from 14 s (45 k-points) to 43 s (45 k-points, spin-polarised) on 4 vCPUs (Intel Xeon), summing to 96 s.", "r²SCAN relaxation (15 atoms, 45 k-points, 9 steps): 89 s on 4 vCPUs (Intel Xeon).", "r²SCAN single point with band energies, 2 runs (15 atoms, 45 k-points): 26 s (bands at 23 k-points) and 27 s (bands at 72 k-points) on 4 vCPUs (Intel Xeon).", "r²SCAN+SOC single point with band energies (15 atoms, 45 k-points, bands at 11 k-points): 14 s on 16 vCPUs (AMD EPYC).", "Together these used 20 vCPU-minutes."]}}